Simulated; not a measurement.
{"formula": "C4H10N8O6Sr", "space_group": "P-1", "property": "band gap under pressure", "method": {"name": "r²SCAN+rVV10, from cells of slightly less and more volume with the shape and atoms relaxed, at 0 K", "program": "dft", "known_error": "In our tests of r²SCAN on nine mostly stiff crystals without moments, the gap's dE/d ln V was on average 1.0 eV from the measured one and its dE/dP 7 meV per GPa, though a soft crystal's error per GPa can be many times that."}, "notes": ["The remaining notes are on the crystal's structure and ground state.", "The gap in r²SCAN+rVV10 is typically 20 to 30% too narrow, by our tests."], "caution": "Some of these results are doubtful; see the notes after them.", "structure": {"cell": {"a": 7.349, "b": 7.444, "c": 11.478, "alpha": 71.66, "beta": 85.15, "gamma": 65.03}, "sites": [["Sr", "2i", 0.1905, 0.2148, 0.4673], ["C", "2i", 0.0096, 0.6945, 0.0546], ["C", "2i", 0.1165, 0.2543, 0.7676], ["C", "2i", 0.4112, 0.4006, 0.9134], ["C", "2i", 0.4406, 0.667, 0.2547], ["O", "2i", -0.0102, 0.0837, 0.3549], ["O", "2i", 0.1761, 0.5532, 0.5079], ["O", "2i", 0.2303, 0.1657, 0.6965], ["O", "2i", 0.3185, 0.7585, 0.3223], ["O", "2i", 0.3857, 0.1502, 0.2781], ["O", "2i", 0.4384, 0.8261, 0.5132], ["N", "2i", 0.0428, 0.5609, 0.2561], ["N", "2i", 0.1177, 0.5342, 0.1447], ["N", "2i", 0.1402, 0.1657, 0.8973], ["N", "2i", 0.2814, 0.932, 0.0676], ["N", "2i", 0.2916, 0.9795, 0.9532], ["N", "2i", 0.311, 0.5566, 0.8188], ["N", "2i", 0.401, 0.5169, 0.7129], ["N", "2i", 0.4315, 0.7464, 0.1266], ["H", "2i", 0.0305, 0.7165, 0.9577], ["H", "2i", 0.1014, 0.81, 0.7142], ["H", "2i", 0.0975, -0.0099, 0.318], ["H", "2i", 0.2333, 0.6228, 0.4365], ["H", "2i", 0.2522, 0.5328, 0.5808], ["H", "2i", 0.3245, 0.2726, 0.2066], ["H", "2i", 0.412, 0.7938, 0.4415], ["H", "2i", 0.3779, 0.3849, 0.0085], ["H", "2i", 0.4184, 0.7235, 0.5862], ["H", "2i", 0.4786, 0.9366, 0.7381]], "relaxed_in": "r²SCAN+rVV10", "starting_structure": "a measured one from the Crystallography Open Database"}, "values": {"gap_slope_with_pressure_meV_per_GPa": null, "gap_slope_with_log_volume_eV": null, "least_direct_gap_slope_with_log_volume_eV": null, "hydrostatic_bulk_modulus_GPa": null}, "ground_state": {"method": "r²SCAN+rVV10", "program": "dft", "energy_above_hull_meV_per_atom": 248, "band_gap_eV": 2.03, "magnetic_order": "none"}, "notes_on_the_results": {"notes": ["Under pressure the cell's shape doesn't follow smoothly, so the numbers that follow may be far off, and don't count as results. With 2% less and more volume (steps of 0.02 in ln V), and the shape and atoms relaxed, the pressure changes by +0.53 and −0.49 GPa, which is a bulk modulus of 25.4 GPa. Each 1% of volume changes a by 0.52%, b by 0.43% and c by 0.55%, and the angles too. The r²SCAN+rVV10 gap changes by −49 meV when squeezed and by +44 meV when stretched, so dE/d ln V is 2.33 eV and dE/dP is −91.8 meV per GPa. The least direct gap changes by −25 meV when squeezed and by +21 meV when stretched, so its dE/d ln V is 1.16 eV and its dE/dP is −45.6 meV per GPa.", "Its elastic constants didn't settle whether the structure is mechanically stable, and these results are for it with its symmetry kept."]}, "run_times": {"this_property": ["r²SCAN+rVV10 relaxation in a fixed cell, 11 runs (58 atoms, 75 k-points): from 25 s (1 step) to 2.0 min (10 steps) on 16 vCPUs (AMD EPYC), summing to 15 min.", "r²SCAN+rVV10 single point with band energies, 3 runs (58 atoms, 18 k-points, bands at 39 k-points): 15 to 22 s each on 16 vCPUs (AMD EPYC), summing to 55 s.", "Together these used 4.2 vCPU-hours."]}}